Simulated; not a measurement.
{"subject": "A step of wet etching: the Cd–Te bond of Cd(OH)(H₂O)₂–TeH, attacked in water by HF, with 3 further water molecules", "context": "The cluster is a free molecule that stands for one site of CdTe, with no lattice to hold it. A metal starts with at most four neighbours here, fewer than it has in many solids, and so may react far more easily than its film. Its levels include its uptake of water, which is taken to be fast, so they aren't like for like with a nonmetal's. It can take up only the case's own few waters, which it shares with any second metal, so it may still have too few. The etchant is met in dilute HF. Clusters and etchants are crossed systematically, so this needn't be a workable etch, and one step's rate isn't a film's etch rate.", "cluster_smiles": "[OH][Cd:1](<-[OH2])(<-[OH2])[TeH:2]", "etchant_smiles": "[FH:3]", "numbered_atoms": "1 is the centre, 2 leaves it, and 3 or an atom like it attacks. Protons on N, O, S and halogens are free to move, so the names are of the starting forms.", "total_charge": 0, "method": {"search": "A learned potential (OrbMol-v2), with a correction for the solvent that we fitted to DFT, searched at random for the complexes, intermediates and saddles, with protons passing directly or by way of the other molecules. It kept only paths on which the named etchant breaks the named bond, though a water may bind the centre too, and which leave the cluster's other bonds whole. So an attack by another of the molecules, on another bond or on a capping group may be faster. Most of that search ran on a quicker network that we taught to copy the potential, which then refined the lowest. A second search tried more of the waters on each metal, and other ways of sharing them and their protons, at the minima and saddles of the likelier paths, and a third did so again at those that then seemed to decide the barrier. DFT converged those that seemed clearly lower, and ωB97M-V chose among them. B3LYP-D4 binds each of a metal's ligands about 10 kJ/mol more weakly than ωB97M-V. That, and its liking for H₃O⁺, were then allowed for in choosing those forms, the paths and the side wells. All structures are closed shells, so no path by way of radicals, or of the solid's own electrons and holes, was searched.", "structures_and_vibrations": "B3LYP-D4 in PySCF, in a C-PCM continuum of water with SMD's radii (but at least 2 Å for metals), then converged the lowest candidates, followed each saddle downhill to both its ends by relaxations in short steps, and gave the vibrations, by differences of its forces. Its basis is def2-SVP on H to F, and def2-TZVP on heavier atoms without the main groups' f functions, with diffuse functions on N, chalcogens and halogens. Every structure, vibration and energy here is from DFT or beyond. ", "energies": "Final energies are single points by PySCF, in the def2-TZVPD basis with density fitting, in SMD's continuum of water at 25 °C, with SMD18's radii for Br and I and at least 2 Å for each metal. Elements past Kr have def2's scalar-relativistic core potentials, and there is no other relativity, no spin–orbit coupling and no counterpoise correction. The second continuum is C-PCM, with 1.2 times the van der Waals radii (1.32 Å for H, and at least 2.4 Å for metals) and no surface tensions. The values in a vacuum are on the same structures. There most ions with two or more negative charges don't bind their last electrons, which only the basis holds in. CCSD(T) is a composite estimate of its basis limit in a vacuum, with ωB97M-V's solvation energy added: Hartree–Fock in quadruple zeta, MP2's correlation extrapolated from triple and quadruple zeta (both by PySCF), and Psi4's DLPNO-CCSD(T) less its local MP2 in triple zeta, with its normal cut-offs, but for a tight one on pairs and looser ones on triples. The bases are jun-cc-pV(n+d)Z for H, B to F and Al to Cl, cc-pwCVnZ for the d block, and aug-cc-pwCVnZ less its highest diffuse shell for the heavier p block, with core potentials from Cu on. The d block's outer cores and the heavier p block's d shells are correlated, and other cores are frozen. On 14 small reactions of ours, the local approximation was 0.014 eV (0.6% of their mean size) from canonical CCSD(T) on average, and at most 0.04 eV (3%), and bound every complex a little too weakly.", "charges_and_bond_orders": "Charges, Wiberg's bond orders (both in intrinsic atomic orbitals) and frontier levels are ωB97M-V's in SMD. Atoms are numbered by their lines in that point's own structure, and angles are in degrees.", "free_energies": "A free energy adds to each method's energy the zero-point and thermal terms of a rigid rotor and harmonic oscillator, with Grimme's free-rotor entropy for soft modes, at 1 mol/L. Each state is the lowest arrangement that was found for it, with no symmetry number or entropy of conformers, so values are for one bond. Changes of conformer and of hydrogen bonds, the moves of protons away from an intermediate's centre or within the reactants' and products' complexes, and a metal's uptake of water are all taken to be fast.", "barriers_and_rates": "The barrier is the largest rise in free energy along the path, from the separate reactants, their complex, or any intermediate that is reached before that rise's top. B3LYP-D4, with estimated thermal terms, judges which minima off the path are so reached. But where such a minimum seemed deep enough to raise the barrier, and its way in lay within about 30 kJ/mol of that top, ωB97M-V at 25 °C settles it for all methods. Every method's barrier is along the path that is lowest by ωB97M-V, which needn't be its own lowest. Rates are Eyring's, with no tunnelling or recrossing. The continuum is that of pure water at 25 °C at every temperature, which is a rough stand-in for a hot or concentrated bath, and its own entropy is counted in the energy. Bringing molecules together costs a gas's entropy here, so a barrier from the separate reactants probably grows too fast with temperature, by roughly 15 kJ/mol in 100 K, and these rates give no reliable activation energy."}, "known_errors": "These calculations missed their check against measurements, in every method. On 31 measured rates of molecules in water, ωB97M-V's barriers are 13 kJ/mol (17%) off on average, which is over a hundredfold in rate. It orders 49 of 53 clearly different pairs of molecules' rates rightly, but its differences are about as far off as the measured ones are large. Against 19 etch rates of Si, Ge and their compounds, each taken as one site's barrier, it's 27 kJ/mol (30%) off, and orders only 16 of 21 clear pairs rightly, so it doesn't predict selectivities. Its 22 activation energies are 30 kJ/mol (51%) too low on average. No molecule tested an oxidation, fluoride's attack on Si, or any bond of Si or Ge but Si–O, and nothing tested HfO₂, ZrO₂, a low-k film or any III–V compound but AlN. For metals, ωB97M-V's barriers are 15 kJ/mol (29%) too low on average for eight exchanges on dissolved Al and Ga. Against nine etch rates of metals' oxides they are 44 (54%) too low, and order only 8 of 14 clear pairs rightly. In our own tests, three new searches in place of the one, with an earlier and less thorough way of following them up, moved 102 barriers by 4 kJ/mol (6%) on average, 13 of them by over 10, and by at most 26. Converging and vibrating the structures again in a triple-zeta basis on every atom moved 21 smaller cases' barriers by 1.2 kJ/mol (1.4%) on average, and by at most 4. The forces leave out the grid's response. Adding it, on a finer grid, moved 34 structures' free energies by 0.3 kJ/mol on average (0.4% of a typical barrier), and by at most 3.", "separate_reactants": {"about": "The zero of every level is the cluster alone at 1 mol/L, and the etchant together with its waters at 1 mol/L, each in the continuum. Its metal has taken up no more water there, so the other levels include any that it then binds.", "cluster": {"centre": "Cd2", "centre's_charge": 1.39, "centre's_neighbours": [{"atoms": "Cd2–Te5", "group": "TeH, which leaves", "length_ang": 2.72, "bond_order": 0.5, "charge": -0.61}, {"atoms": "Cd2–O1", "group": "OH₂", "length_ang": 2.424, "bond_order": 0.06, "charge": -0.82, "hydrogen_bonds_accepted": 0, "angle_from_the_leaving_atom": 108}, {"atoms": "Cd2–O3", "group": "OH₂", "length_ang": 2.43, "bond_order": 0.06, "charge": -0.82, "hydrogen_bonds_accepted": 0, "angle_from_the_leaving_atom": 108}, {"atoms": "Cd2–O4", "group": "OH", "length_ang": 2.118, "bond_order": 0.23, "charge": -1.2, "hydrogen_bonds_accepted": 0, "angle_from_the_leaving_atom": 150}], "highest_filled_eV": -8.084, "lowest_empty_eV": 0.487, "imaginary_modes_counted_as_real_per_cm": ["129i", "20i"]}, "etchant_with_its_waters": {"molecules": "HF + 3 H₂O", "highest_filled_eV": -11.694}}, "mechanism": "binding first: the metal takes a new group, beside its waters or in place of one, and the bond breaks afterwards", "lowest_path_found": [{"point": "the reactants' complex", "molecules": "CdTeH₉O₄⁺ + F⁻ + 2 H₂O", "free_energy_at_25_C_kJ_per_mol": {"ωB97M-V": -42.3, "PBE0-D3(BJ)": -39.8, "r²SCAN-D4": -47.0, "LC-ωPBE-D3(BJ)": -38.2, "ωB97M-V in C-PCM": -52.8}, "energy_without_thermal_terms_by_ωB97M-V_kJ_per_mol": -120.6, "centre": "Cd2", "centre's_charge": 1.42, "centre's_neighbours": [{"atoms": "Cd2–Te5", "group": "TeH, which leaves", "length_ang": 2.74, "bond_order": 0.49, "charge": -0.63}, {"atoms": "Cd2–O1", "group": "OH₂", "length_ang": 2.44, "bond_order": 0.07, "charge": -0.83, "hydrogen_bonds_accepted": 0, "angle_from_the_leaving_atom": 103}, {"atoms": "Cd2–O3", "group": "OH₂", "length_ang": 2.445, "bond_order": 0.07, "charge": -0.83, "hydrogen_bonds_accepted": 0, "angle_from_the_leaving_atom": 104}, {"atoms": "Cd2–O4", "group": "OH₂", "length_ang": 2.323, "bond_order": 0.1, "charge": -0.85, "hydrogen_bonds_accepted": 0, "angle_from_the_leaving_atom": 131}, {"atoms": "Cd2–O8", "group": "OH₂", "length_ang": 2.35, "bond_order": 0.1, "charge": -0.84, "hydrogen_bonds_accepted": 0, "angle_from_the_leaving_atom": 128}]}, {"point": "saddle 1", "what": "Between the two ends of its descents, Cd2–F6 forms.", "unstable_mode_per_cm": "70i", "that_mode_mostly_changes": ["Cd2–F6"], "free_energy_at_25_C_kJ_per_mol": {"ωB97M-V": -28.0, "PBE0-D3(BJ)": -19.6, "r²SCAN-D4": -31.8, "LC-ωPBE-D3(BJ)": -21.7, "ωB97M-V in C-PCM": -39.7}, "energy_without_thermal_terms_by_ωB97M-V_kJ_per_mol": -103.4, "centre": "Cd2", "centre's_charge": 1.45, "centre's_neighbours": [{"atoms": "Cd2–Te5", "group": "TeH, which leaves", "length_ang": 2.778, "bond_order": 0.43, "charge": -0.67}, {"atoms": "Cd2–O1", "group": "OH₂", "length_ang": 2.385, "bond_order": 0.09, "charge": -0.83, "hydrogen_bonds_accepted": 0, "angle_from_the_leaving_atom": 102}, {"atoms": "Cd2–O4", "group": "OH₂", "length_ang": 2.429, "bond_order": 0.08, "charge": -0.83, "hydrogen_bonds_accepted": 0, "angle_from_the_leaving_atom": 112}, {"atoms": "Cd2–F6", "group": "F", "length_ang": 2.61, "bond_order": 0.04, "charge": -0.71, "hydrogen_bonds_accepted": 3, "angle_from_the_leaving_atom": 172}, {"atoms": "Cd2–O7", "group": "OH₂", "length_ang": 2.431, "bond_order": 0.08, "charge": -0.82, "hydrogen_bonds_accepted": 0, "angle_from_the_leaving_atom": 100}, {"atoms": "Cd2–O8", "group": "OH₂", "length_ang": 2.4, "bond_order": 0.08, "charge": -0.82, "hydrogen_bonds_accepted": 0, "angle_from_the_leaving_atom": 109}]}, {"point": "intermediate 1", "what": "an intermediate with the bond whole, and a new group other than water on the metal", "molecules": "CdTeH₇O₃F + 3 H₂O", "free_energy_at_25_C_kJ_per_mol": {"ωB97M-V": -44.3, "PBE0-D3(BJ)": -40.0, "r²SCAN-D4": -48.0, "LC-ωPBE-D3(BJ)": -39.7, "ωB97M-V in C-PCM": -50.9}, "energy_without_thermal_terms_by_ωB97M-V_kJ_per_mol": -116.1, "centre": "Cd2", "centre's_charge": 1.43, "centre's_neighbours": [{"atoms": "Cd2–Te5", "group": "TeH, which leaves", "length_ang": 2.74, "bond_order": 0.49, "charge": -0.63}, {"atoms": "Cd2–O3", "group": "OH₂", "length_ang": 2.336, "bond_order": 0.1, "charge": -0.83, "hydrogen_bonds_accepted": 0, "angle_from_the_leaving_atom": 138}, {"atoms": "Cd2–O4", "group": "OH₂", "length_ang": 2.454, "bond_order": 0.07, "charge": -0.83, "hydrogen_bonds_accepted": 0, "angle_from_the_leaving_atom": 100}, {"atoms": "Cd2–F6", "group": "F", "length_ang": 2.275, "bond_order": 0.09, "charge": -0.71, "hydrogen_bonds_accepted": 3, "angle_from_the_leaving_atom": 128}, {"atoms": "Cd2–O8", "group": "OH₂", "length_ang": 2.452, "bond_order": 0.07, "charge": -0.83, "hydrogen_bonds_accepted": 0, "angle_from_the_leaving_atom": 100}]}, {"point": "saddle 2", "what": "Between the two ends of its descents, Cd2–O7 forms and Cd2–Te5 breaks.", "unstable_mode_per_cm": "47i", "that_mode_mostly_changes": ["Cd2–Te5"], "free_energy_at_25_C_kJ_per_mol": {"ωB97M-V": 21.3, "PBE0-D3(BJ)": 35.6, "r²SCAN-D4": 21.2, "LC-ωPBE-D3(BJ)": 27.8, "ωB97M-V in C-PCM": 16.8}, "energy_without_thermal_terms_by_ωB97M-V_kJ_per_mol": -47.1, "centre": "Cd2", "centre's_charge": 1.57, "centre's_neighbours": [{"atoms": "Cd2–Te5", "group": "TeH, which leaves", "length_ang": 3.673, "bond_order": 0.06, "charge": -0.75}, {"atoms": "Cd2–O1", "group": "OH₂", "length_ang": 2.357, "bond_order": 0.11, "charge": -0.81, "hydrogen_bonds_accepted": 0, "angle_from_the_leaving_atom": 66}, {"atoms": "Cd2–O3", "group": "OH₂", "length_ang": 2.379, "bond_order": 0.1, "charge": -0.81, "hydrogen_bonds_accepted": 0, "angle_from_the_leaving_atom": 66}, {"atoms": "Cd2–F6", "group": "F", "length_ang": 2.275, "bond_order": 0.1, "charge": -0.78, "hydrogen_bonds_accepted": 2, "angle_from_the_leaving_atom": 147}, {"atoms": "Cd2–O7", "group": "OH₂", "length_ang": 2.489, "bond_order": 0.07, "charge": -0.83, "hydrogen_bonds_accepted": 0, "angle_from_the_leaving_atom": 144}, {"atoms": "Cd2–O8", "group": "OH₂", "length_ang": 2.334, "bond_order": 0.12, "charge": -0.82, "hydrogen_bonds_accepted": 0, "angle_from_the_leaving_atom": 79}, {"atoms": "Cd2–O9", "group": "OH₂", "length_ang": 2.346, "bond_order": 0.11, "charge": -0.8, "hydrogen_bonds_accepted": 0, "angle_from_the_leaving_atom": 96}], "other_imaginary_modes_counted_as_real_per_cm": ["59i"]}, {"point": "the products' complex", "molecules": "CdH₁₀O₅F⁺ + TeH⁻ + H₂O", "free_energy_at_25_C_kJ_per_mol": {"ωB97M-V": 6.6, "PBE0-D3(BJ)": 19.9, "r²SCAN-D4": 8.0, "LC-ωPBE-D3(BJ)": 10.2, "ωB97M-V in C-PCM": 4.4}, "energy_without_thermal_terms_by_ωB97M-V_kJ_per_mol": -54.5, "centre": "Cd2", "centre's_charge": 1.59, "centre's_neighbours": [{"atoms": "Cd2–Te5", "group": "TeH, which leaves", "length_ang": 4.603, "bond_order": 0, "charge": -0.76}, {"atoms": "Cd2–O1", "group": "OH₂", "length_ang": 2.356, "bond_order": 0.11, "charge": -0.83, "hydrogen_bonds_accepted": 0}, {"atoms": "Cd2–O3", "group": "OH₂", "length_ang": 2.346, "bond_order": 0.1, "charge": -0.81, "hydrogen_bonds_accepted": 0}, {"atoms": "Cd2–F6", "group": "F", "length_ang": 2.188, "bond_order": 0.14, "charge": -0.81, "hydrogen_bonds_accepted": 1}, {"atoms": "Cd2–O7", "group": "OH₂", "length_ang": 2.372, "bond_order": 0.1, "charge": -0.8, "hydrogen_bonds_accepted": 0}, {"atoms": "Cd2–O8", "group": "OH₂", "length_ang": 2.372, "bond_order": 0.1, "charge": -0.8, "hydrogen_bonds_accepted": 0}, {"atoms": "Cd2–O9", "group": "OH₂", "length_ang": 2.358, "bond_order": 0.1, "charge": -0.81, "hydrogen_bonds_accepted": 0}]}], "barrier": {"at_25_C_kJ_per_mol": {"ωB97M-V": 65.6, "PBE0-D3(BJ)": 75.6, "r²SCAN-D4": 69.2, "LC-ωPBE-D3(BJ)": 67.5, "ωB97M-V in C-PCM": 69.6}, "range_over_the_methods_kJ_per_mol": 10.0, "that_range_as_percent_of_ωB97M-V's_barrier": 15, "by_ωB97M-V_it_runs": "from intermediate 1 to saddle 2", "its_parts_by_ωB97M-V_kJ_per_mol": {"energy_in_a_vacuum": 98.0, "the_continuum": -29.0, "zero_point_energy": -4.4, "thermal_enthalpy": -0.4, "minus_T_times_entropy": 1.5}, "the_same_rise_by_the_structures'_B3LYP-D4_kJ_per_mol": 77.3}, "rates": [{"celsius": 25, "barrier_by_ωB97M-V_kJ_per_mol": 65.6, "log10_of_the_rate_per_second_with_1_mol_per_L_of_etchant": {"ωB97M-V": 1.3, "PBE0-D3(BJ)": -0.4, "r²SCAN-D4": 0.7, "LC-ωPBE-D3(BJ)": 1.0, "ωB97M-V in C-PCM": 0.6}}, {"celsius": 80, "barrier_by_ωB97M-V_kJ_per_mol": 65.8, "log10_of_the_rate_per_second_with_1_mol_per_L_of_etchant": {"ωB97M-V": 3.1, "PBE0-D3(BJ)": 1.7, "r²SCAN-D4": 2.6, "LC-ωPBE-D3(BJ)": 2.9, "ωB97M-V in C-PCM": 2.7}}], "net_reaction": {"about": "That bond's reaction with the neutral reagent, between separate molecules in the continuum with no explicit water, each at 1 mol/L but for water, which is pure. Against eight measured equilibria, ωB97M-V's net reactions are 28 kJ/mol (109%) too favourable for the four in which HF replaces a borate's OH, and 6 (47%) off on average for the rest. Against the NBS tables (Wagman et al., J. Phys. Chem. Ref. Data 11, Suppl. 2, 1982), ωB97M-V in SMD hydrates a lone HF 14 kJ/mol (43%) too weakly, and a water 4 kJ/mol (16%) too strongly, which by itself makes the side with HF too high.", "smiles": "F + [OH][Cd](<-[OH2])(<-[OH2])[TeH] >> [OH][Cd](<-[OH2])(<-[OH2])[F] + [TeH2]", "free_energy_at_25_C_kJ_per_mol": {"ωB97M-V": 54.8, "PBE0-D3(BJ)": 66.8, "r²SCAN-D4": 55.6, "LC-ωPBE-D3(BJ)": 51.8, "CCSD(T)": 60.0, "ωB97M-V in C-PCM": 63.6}, "energy_without_thermal_terms_by_ωB97M-V_kJ_per_mol": 67.6}, "other_saddles_or_held_points": {"about": "These are the structures' own B3LYP-D4 energies, with no thermal terms, above the reactants' complex. None is on the paths above.", "list": [{"between": ["the reactants' complex", "the products' complex"], "is_a_saddle": false, "energy_kJ_per_mol": 147.3, "changing_bonds_ang": ["Cd–Te 4.42"]}]}, "starts_in_the_search": 10648, "doubts": ["Some of these results are doubtful; see the notes after them."], "series": ["Cd(OH)(H₂O)₂ bound to a chalcogen, in which what changes is the group that leaves", "Cd(OH)(H₂O)₂–TeH with each etchant"], "structures_ang": {"the separate cluster": ["O 1.223 1.472 0.033", "Cd -0.335 -0.286 0.630", "O -0.060 -0.967 -1.686", "O 1.153 -1.605 1.361", "Te -2.796 0.845 0.886", "H 2.083 1.330 0.463", "H -0.925 -1.140 -2.092", "H 0.412 -1.815 -1.740", "H 0.912 2.325 0.378", "H 0.838 -2.005 2.184", "H -2.505 1.846 -0.415"], "the reactants' complex": ["O 1.802 1.486 1.331", "Cd -0.509 1.408 0.553", "O -2.357 0.411 -0.700", "O 0.541 1.075 -1.492", "Te -1.588 3.674 1.653", "F 1.238 -1.377 -1.573", "O 2.267 -1.124 0.771", "O -0.373 -0.738 1.501", "O -1.138 -2.023 -0.819", "H 2.309 2.107 0.786", "H -1.409 -2.914 -1.082", "H 2.987 -1.742 0.962", "H 0.826 0.109 -1.572", "H -0.089 1.221 -2.214", "H -3.004 3.493 0.791", "H 0.580 -0.983 1.476", "H 2.164 0.590 1.122", "H -2.069 -0.526 -0.833", "H -0.216 -1.872 -1.183", "H -3.149 0.362 -0.141", "H -0.775 -1.337 0.830", "H 1.961 -1.300 -0.168"], "saddle 1": ["O 1.459 1.270 -1.610", "Cd 0.771 -0.731 -0.510", "O -0.069 3.050 -0.289", "O 2.229 -0.055 1.310", "Te 1.937 -2.677 -2.113", "F -0.110 0.985 1.247", "O -0.303 -2.133 1.161", "O -1.445 -0.285 -1.316", "O -2.333 -0.284 1.275", "H 0.935 2.029 -1.237", "H -0.132 2.325 0.395", "H 0.410 3.774 0.141", "H 1.475 0.532 1.567", "H 2.926 0.537 0.987", "H 1.062 -3.894 -1.381", "H -1.173 -1.707 1.329", "H -1.730 -1.029 -1.869", "H -0.504 -2.987 0.747", "H -2.018 -0.314 -0.515", "H 1.220 1.219 -2.549", "H -3.053 0.046 1.832", "H -1.554 0.330 1.396"], "intermediate 1": ["O 1.874 -0.513 2.510", "Cd -1.114 0.444 0.367", "O -1.634 -1.640 -0.552", "O -1.173 1.130 -1.988", "Te -2.448 2.547 1.509", "F 1.133 0.213 0.090", "O 0.970 -2.246 -0.919", "O -0.818 -0.980 2.342", "O 1.526 1.465 -2.186", "H 2.104 0.253 3.058", "H 1.523 1.037 -1.292", "H -0.738 -2.025 -0.753", "H -0.232 1.357 -2.199", "H -1.650 1.975 -2.008", "H -2.545 3.356 0.054", "H 0.144 -0.896 2.557", "H 1.737 -0.153 1.598", "H 1.176 -1.361 -0.528", "H -0.942 -1.908 2.088", "H -2.069 -1.533 -1.413", "H 1.842 2.369 -2.037", "H 1.336 -2.893 -0.297"], "saddle 2": ["O 1.966 -1.670 -0.060", "Cd 0.089 -0.313 0.376", "O -2.162 -0.510 -0.368", "O -1.079 3.022 -0.358", "Te -0.303 -2.449 -2.586", "F -0.775 1.383 1.624", "O 1.748 0.785 1.871", "O 0.630 1.178 -1.336", "O -0.457 -1.955 1.959", "H 1.643 -2.099 -0.888", "H -1.377 -2.252 1.855", "H -1.994 -1.059 -1.170", "H -0.707 3.891 -0.146", "H -1.011 2.486 0.482", "H 0.167 -1.122 -3.486", "H 0.029 1.952 -1.169", "H 2.727 -1.129 -0.331", "H 0.944 1.275 2.153", "H 0.336 0.777 -2.171", "H -2.482 0.344 -0.705", "H 0.081 -2.753 1.829", "H 1.986 0.221 2.623"], "the products' complex": ["O 0.034 -2.231 0.924", "Cd -0.157 -0.147 -0.158", "O 2.144 -0.198 -0.614", "O -2.568 -2.186 1.644", "Te 3.075 3.085 0.389", "F -2.301 -0.026 0.259", "O -0.456 -1.326 -2.195", "O -0.169 1.884 -1.383", "O 0.523 1.021 1.774", "H 0.617 -2.176 1.698", "H 2.318 -0.328 -1.560", "H 2.495 0.706 -0.410", "H 1.204 1.678 1.479", "H -3.134 -2.816 1.173", "H 2.124 3.904 -0.716", "H -2.593 -1.345 1.103", "H -0.352 -2.282 -2.061", "H -1.358 -1.219 -2.537", "H 0.587 2.408 -1.055", "H -0.953 2.421 -1.180", "H -0.200 1.556 2.141", "H -0.880 -2.383 1.285"]}, "notes_on_the_results": {"doubts": ["For the separate cluster: a further imaginary mode of 129i cm⁻¹ remained, though it was pushed along that mode and relaxed again."]}, "run_times": ["search by a learned potential (OrbMol-v2) plus a model of solvation, 7 runs (11 to 22 atoms): 84 to 939 s each on 16 vCPUs (AMD EPYC).", "convergence of saddles, with the descents to their ends, by B3LYP-D4 in C-PCM water, in PySCF, 12 runs (22 atoms): 86 to 604 s each on 8 vCPUs (AMD EPYC, Intel Xeon).", "relaxation of the lowest candidates by B3LYP-D4 in C-PCM water, in PySCF, 6 runs (22 atoms): 120 to 427 s each on 8 vCPUs (AMD EPYC, Intel Xeon).", "vibrations by B3LYP-D4 in C-PCM water, in PySCF, 8 runs (22 atoms): 483 to 717 s each on 16 vCPUs (AMD EPYC, Intel Xeon).", "def2-TZVPD single points in PySCF, in four functionals in SMD water, and in ωB97M-V also in C-PCM and a vacuum, 17 runs (2 to 22 atoms): 11 to 856 s each on 4 vCPUs (AMD EPYC, Intel Xeon).", "relaxation of the lowest candidates by B3LYP-D4 in C-PCM water, in PySCF, 10 runs (2 to 11 atoms): 12 to 243 s each on 4 vCPUs (AMD EPYC, Intel Xeon).", "vibrations by B3LYP-D4 in C-PCM water, in PySCF, 6 runs (2 to 11 atoms): 7 to 253 s each on 4 vCPUs (AMD EPYC, Intel Xeon).", "search by a learned potential (OrbMol-v2) plus a model of solvation, 3 runs (2 to 10 atoms): 11 to 213 s each on 4 vCPUs (AMD EPYC)."]}